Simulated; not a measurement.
{"formula": "ZnSc2S4", "space_group": "Fd-3m", "property": "each d shell's own U and V, and the gap and moments with them", "method": {"name": "linear response for U and V, starting from the crystal as relaxed in r²SCAN", "program": "dft", "settings": {"element": "Sc"}, "run_in": "PBEsol+U+V", "as_run": ["The DFT code calculated U and V by linear response in PBEsol, without spin and with no atom moved, and repeated that until they were self-consistent."], "by_quantity": ["band gap: PBEsol with its own U and V"], "in_general": "U, the repulsion within a d shell, and V, that with the ligands' p shells, come from their occupations' response to shifted levels, self-consistently in PBEsol, on the ground state's structure and magnetic order. A U belongs to its functional and orbitals, here the 2+ ions'. Gaps missed measured ones by 0.7 eV on average. A 3d oxide's valence top can be falsely O p, as in LiCoO₂. The DFT code calculates the states, their responses and each U and V. Our own scripts take means, gaps and orbitals' shares from its outputs, and the middle of any V that it gives only as a range.", "caveats": ["U and V are calculated, but the orbitals on which they act were chosen here partly for giving gaps nearer to some measured ones, perhaps including this crystal's."]}, "notes": ["The DFT code calculated U and V by linear response in PBEsol, without spin and with no atom moved, and repeated that until they were self-consistent."], "values": {"mean_U_by_linear_response_in_eV": 4.28, "mean_V_to_the_ligands_by_linear_response_in_eV": 0.37, "band_gap_by_PBEsol+U+V_in_eV": 1.21, "largest_moment_of_an_atom_by_PBEsol+U+V_in_μB": 0, "d_share_of_the_valence-band_top_by_PBEsol+U+V_in_%": 0}, "structure": {"origin_choice": 2, "cell": {"a": 10.491}, "sites": [["Zn", "8a", 0.125, 0.125, 0.125], ["Sc", "16d", 0.5, 0.5, 0.5], ["S", "32e", 0.2545, 0.2545, 0.2545]], "relaxed_in": "r²SCAN", "starting_structure": "a calculated one from the Materials Project"}, "notes_on_the_results": {"notes": ["U: Sc 4.28 eV. V: Sc–S 0.37 eV at 2.58 Å.", "Raising the d levels of one Sc atom drives electrons out of its shell at 0.281 per eV with the potential held, and at 0.130 once the other electrons have responded. U is roughly the difference of those two rates' reciprocals.", "Occupations of the natural d orbitals, out of 1: Sc, 1.16 electrons, 0.21 × 2, 0.05 × 3 of each spin.", "Band gap: U and V give 1.21 eV, the same U alone gives 1.19 eV, and plain PBEsol gives 0.41 eV.", "Within 0.3 eV of the k-mesh's band edges, the valence band is 97% S p, and the conduction band 53% Sc d and 46% other orbitals. Here d is counted on the 2+ ions' orbitals, and the other orbitals are all the rest, such as s bands and the other cations' empty shells."]}, "run_times": {"this_calculation": ["PBEsol+U+V self-consistent Hubbard parameters by DFPT with ground states and bands (14 atoms, 2×2×2 k-mesh, 4-point q-mesh): 51 s on 4 vCPUs (AMD EPYC)."]}}